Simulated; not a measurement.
{"formula": "Zr3N4", "space_group": "Pnma", "property": "barrier to an ion's migration", "of": {"ion": "N", "charge": -3, "mechanism": "vacancy", "path": "the easiest that leads in all three directions"}, "method": {"name": "r²SCAN in a supercell, on paths from nudged elastic bands in the learned potential PET-MAD", "program": "The DFT code, with UPET 0.3.1 and ASE 3.30 for the paths", "known_error": ""}, "notes": ["The barrier is the least energy, above the lowest form of one isolated vacancy, at which the hops that were found join into one network in three directions. The energy to make the vacancy, its binding to other defects, and zero-point motion are left out.", "The supercell has 84 atoms and repeats every 9.8 Å, with the crystal's lattice held. The vacancy is made by removing N³⁻, against a uniform background charge, so no polaron goes with it. A real vacancy may take a lower charge than that.", "The potential's own figures come from structures that the learned potential PET-MAD relaxed and DFT didn't. The potential was trained on r²SCAN, and has no notion of charge.", "An element's sites are numbered in the order in which the structure lists them.", "The search follows a limited number of forms and hops, and can miss a lower path.", "Fixed settings of the search for hops, unless a run says otherwise: BFGS relaxes the defect's forms to 0.015 eV/Å or for 150 steps, whichever comes first. Each hop is first relaxed halfway along, in up to 5 of the roomiest ways past the atoms in between. Only hops that may bear on a barrier, and a few more, get a band, by one of those ways. Another way gets one only if its middle lies below that band's top, so a lower way can be missed. A band starts with 5 to 9 images between its ends, and has springs of 1 eV/Å² and the improved tangent. FIRE moves it to 0.3 eV/Å or for 25 steps, and then, with its top image climbing and looser limits for the others, to 0.04 eV/Å or for 80 steps. A band that passes a resting place is split there. A top image that hasn't settled is then moved on its own, by BFGS. A hop is given up if its ends relax to other places, if over 0.12 eV/Å is left on its top image, or if an atom jumps over 2.2 Å between images. In a larger cell BFGS relaxes each form and saddle to 0.01 eV/Å or for 110 steps, with a saddle kept from moving along its unstable mode, or along its band if none is found. It counts as lost there if its fastest atom's distance to one of its 4 nearest neighbours changes by over 0.3 Å. Any band still running 120 minutes into the search is stopped, and so is any relaxation at 180 minutes.", "Fixed settings of the denser bands in PET-MAD: up to 12 hops that still have no saddle, and may decide the easiest path or the barrier that was asked for, get such bands from two starts, and keep the lower. Those have 7 to 35 images between their ends, whatever number the run has set, and springs of 5 eV/Å². FIRE moves them whole for up to 250 steps, and only then do their top images climb, by BFGS. They are given up 220 minutes into the search, and in this potential the search's other two limits on time are 180 minutes longer than usual.", "Fixed settings of DFT's correction of a hop: it takes up to 10 quasi-Newton steps, which start from the potential's force constants and move no atom over 0.2 Å. They end once the next is predicted to change the energy by under 0.02 eV, or 0.06 after the last that is allowed, and that change is added. A saddle whose first forces reach 0.15 eV/Å (rms) is also tested by a step off it, if any step is left.", "The remaining notes are on the crystal's structure and ground state.", "The gap in r²SCAN is typically 20 to 30% too narrow, by our tests."], "caution": "Some of these results are doubtful; see the notes after them.", "values": {"barrier_in_all_three_directions_eV": 1.87, "hops_calculated_in_DFT": [{"between": "N4 and N2", "length_Å": 2.94, "direction": "along ⟨102⟩", "saddle_above_the_lowest_form_eV": 1.18}, {"between": "N1 and N3", "length_Å": 3.09, "saddle_above_the_lowest_form_eV": 1.62}, {"between": "N1 and N2", "length_Å": 2.87, "saddle_above_the_lowest_form_eV": 1.69}, {"between": "N1 and N3", "length_Å": 3.01, "direction": "in the ac plane", "saddle_above_the_lowest_form_eV": 1.78}, {"between": "N4 and N3", "length_Å": 2.98, "direction": "along ⟨120⟩", "saddle_above_the_lowest_form_eV": 1.87}, {"between": "N1 and N2", "length_Å": 3.1, "direction": "along ⟨120⟩", "saddle_above_the_lowest_form_eV": 1.96}], "energy_above_the_lowest_form_eV": {"N1": 0.0, "N4": 0.54}, "neighbours_of_the_moving_ion": {"at_the_limiting_saddle": "2 Zr at 2.01 to 2.05 Å, 1 more Zr at 2.38 Å and 2 N at 2.59 to 2.75 Å", "nearest_other_atom_there": "Zr at 2.64 Å", "nearest_Zr_there_had_they_not_moved": "1.78 to 1.86 Å", "nearest_Zr_when_it_is_on_its_lattice_site": "5 at 2.32 to 2.38 Å"}, "by_the_learned_potential_alone": {"barrier_in_all_three_directions_without_size_correction_eV": null, "energies_along_the_limiting_hop_without_size_correction_eV": [0.09, 0.59, 1.47, 1.98, 1.74, 1.29, 0.91], "limiting_hop_bows_by_Å": 0.3}}, "structure": {"cell": {"a": 9.797, "b": 3.282, "c": 10.817}, "sites": [["Zr", "4c", 0.0691, 0.25, 0.1249], ["Zr", "4c", 0.1069, 0.25, 0.5935], ["Zr", "4c", 0.2308, 0.25, 0.8529], ["N", "4c", 0.006, 0.25, 0.7745], ["N", "4c", 0.2624, 0.25, 0.2151], ["N", "4c", 0.3567, 0.25, 0.4819], ["N", "4c", 0.397, 0.25, 0.9723]], "relaxed_in": "r²SCAN", "starting_structure": "a calculated one from the Materials Project"}, "ground_state": {"method": "r²SCAN", "program": "dft", "energy_above_hull_meV_per_atom": 0, "magnetic_order": "none"}, "notes_on_the_results": {"notes": ["As the potential relaxes it in this supercell, without DFT, the vacancy is lowest at N1. It is 0.09 eV higher at N4, 0.83 eV higher at N2 and 0.90 eV higher at N3.", "The barrier isn't corrected for the strain between the defect and its periodic copies, which is often worth 0.1 eV. The potential's correction, from a cell of 168 atoms (13.9 Å), wasn't applied, since the potential misses r²SCAN's energy for a form or saddle here by over 0.2 eV. With the larger cell's energies, the potential's own barrier would go from 1.98 to 1.79 eV. No elastic band was run there, and its forms and saddles were only relaxed again, so one of them may have turned into another. By a sum over point charges, the charge's interaction with its copies makes the barrier too high by about 1.2 eV divided by the static permittivity, which wasn't calculated.", "On the potential's vacancy and saddle, r²SCAN found forces of 0.17 eV/Å (rms). Relaxing them in r²SCAN moved atoms by up to 0.07 Å. That took 1 step for the vacancy and 1 step for the saddle.", "Of 19 candidate hops, the potential has a finished band for 9. With no correction for the cell's size, it has the limiting hop's top at 1.98 eV. The lowest hops that this calculation left to the potential are one from N1 to N4, of 2.88 Å along ⟨102⟩, with its top at 1.22 eV; one from N4 to N4, of 2.67 Å, at 2.01 eV; one from N2 to N3, of 3.03 Å in the ac plane, at 2.46 eV. Those with no finished band include one from N4 to N4, of 3.28 Å along b, whose roughly relaxed middle lies at 2.74 eV.", "The easiest path, which crosses the crystal along b, takes 1.62 eV, by a calculation that rests partly on structures which only the potential relaxed.", "The potential's own barrier has no value, since the vacancy's forms shift against each other by 0.27 eV between supercells of 84 and 168 atoms. Taken as they stand, its energies give 1.98 eV in this supercell.", "In the supercell the potential has 1.83 eV for the saddle that limits its own easiest path, and on the same structures, with no atom moved, a second potential, PET-OMat, has 1.75 eV."]}, "run_times": {"this_property": ["The learned potential PET-MAD, relaxations and nudged elastic bands for a vacancy's hops, then single points of the smaller cell in PET-OMat (83 atoms, at least 9 paths, minima and saddles relaxed again with 167 atoms): 7.9 min on 16 vCPUs (AMD EPYC).", "The learned potential PET-MAD, finite-difference Hessian to precondition DFT's steps, 8 runs (83 atoms): 53 s to 1.7 min each on 4 vCPUs, summing to 11 min.", "r²SCAN single point, 17 runs (83 atoms, 1 k-point, charged cell): 22 to 39 s each on 4 vCPUs, summing to 8.6 min.", "r²SCAN single point, 10 runs (83 atoms, 1 k-point, charged cell): 20 to 46 s each on 4 vCPUs, summing to 4.7 min.", "Together these used 3.7 vCPU-hours."]}}